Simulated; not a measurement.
{"formula": "YSn2", "space_group": "Cmmm", "property": "electric field gradients and quadrupole couplings", "method": {"name": "r²SCAN", "program": "dft", "known_error": "In our tests on 74 crystals, 83 quadrupole couplings of various elements lay typically 10% from the measured ones, and within 25% four times in five, though small ones can be far off."}, "notes": ["The gradients are for atoms at rest. Vzz is the tensor's principal value of largest size. A site's number counts its element's sites in the structure's order.", "Spin–orbit coupling is left out, which can move the gradients at and beside Sn. In our tests it moved some heavy elements' by next to nothing, and Bi's in Bi₂Se₃ by over half."], "caution": "Some of these results are doubtful; see the notes after them.", "values": {"sites": {"Y": {"Vzz_1e21_V_per_m2": 1.76, "asymmetry": 0.53}, "Sn1": {"Vzz_1e21_V_per_m2": 20.7, "asymmetry": 0.78, "Vzz_axis": "along c"}, "Sn2": {"Vzz_1e21_V_per_m2": 19.1, "asymmetry": 0.85, "Vzz_axis": "along a"}, "Sn3": {"Vzz_1e21_V_per_m2": 19.2, "asymmetry": 0.64, "Vzz_axis": "along b"}}}, "structure": {"cell": {"a": 4.382, "b": 16.324, "c": 4.423}, "sites": [["Y", "4i", 0, 0.3555, 0], ["Sn", "2a", 0, 0, 0], ["Sn", "2c", 0.5, 0, 0.5], ["Sn", "4j", 0, 0.1884, 0.5]], "relaxed_in": "r²SCAN", "starting_structure": "a calculated one from the Alexandria database"}, "ground_state": {"method": "r²SCAN", "program": "dft", "energy_above_hull_meV_per_atom": 25, "magnetic_order": "none"}, "notes_on_the_results": {"notes": ["By Löwdin's projections, Sn1's p orbital along the axis of Vzz holds 0.74 electrons, and the two across it 0.98 each on average; Sn2's p orbital along the axis of Vzz holds 0.75 electrons, and the two across it 0.97 each on average; Sn3's p orbital along the axis of Vzz holds 0.77 electrons, and the two across it 1.00 each on average. These counts move charge from anions to cations, so they compare only between sites with like neighbours, and to about 0.03 electron. In our tests such counts followed large changes of a gradient, but not always those of about 10%.", "At Y, a coarser mesh of k-points may change the gradient by up to a quarter, or by 0.04 × 10²¹ V/m² where it is small.", "Where the asymmetry is near 1, Vzz's sign and axis say little.", "The remaining notes are on the crystal's structure and ground state.", "The crystal lies 25 meV per atom above another structure of this formula, one from the Materials Project in space group Cmcm."]}, "run_times": {"this_property": ["r²SCAN single point with electric field gradients (6 atoms, 2,688 k-points): 36 s on 16 vCPUs (Intel Xeon).", "r²SCAN single point with electric field gradients (6 atoms, 1,188 k-points): 28 s on 4 vCPUs (Intel Xeon).", "r²SCAN single point (6 atoms, 540 k-points): 44 s on 4 vCPUs (Intel Xeon).", "Together these used 14 vCPU-minutes."]}}